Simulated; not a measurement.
{"step": "SiH2N(CH3)2* → SiHN(CH3)2* + H*", "face": "MnP-type RhSi(011)", "about": "Part of a network of reactions for the thermal atomic layer deposition of RhSi on itself. The slab was cut from the crystal at rev-vdW-DF2's lattice (a = 5.570, b = 3.107, c = 6.393 Å), and is 7.0 Å thick, with its lowest 50% of atoms held and Si outermost. In rev-vdW-DF2 it had the lowest surface energy of 38 endings of 9 low-index faces that aren't polar, each in its smallest cell, at chemical potentials midway between those of the film's equilibria with its two neighbouring solids. In rev-vdW-DF2's tests of this slab with Cl, CO and an adatom, a finer k-mesh than the energies' moved an energy of adsorption by up to 0.02 eV (1.2%), and more held layers by 0.05 eV (3.8%), where the percentages are of those energies' mean size. The film is taken to be this form of the crystal, though it may grow in another, or be amorphous.", "method": "Plane-wave PAW DFT in our DFT code. rev-vdW-DF2 made the structures and vibrations, from starts that learned potentials proposed, and r²SCAN+rVV10, optB88-vdW and RPBE are single points on those structures. optB88-vdW is close kin to rev-vdW-DF2, so their agreement shows little, and RPBE has no dispersion, so it binds large fragments too weakly. A star marks what is adsorbed. Each fragment is alone in its cell on a clean face, where a film that grows is crowded and rough. Energies are electronic, with no zero-point energy unless they say so. The slab is Rh48Si48, with its lowest 48 atoms held, in a cell of 1.58 nm² by 25 Å, with a dipole correction. Its k-mesh is 2×2 shifted for structures and 2×2 shifted for energies, which are extrapolated from a Gaussian smearing of 0.2 eV. Each energy had a search for lower electronic states. rev-vdW-DF2's also tested for a magnet, and the other methods have spin only where it found one. Wavenumbers are with the slab held still, so by the reduced mass the stretch of a bond to one of its atoms is too low, by up to about half where that atom is much the lighter. Reactants and products are each at their lowest found, and apart, from runs that aren't among those timed here. Atoms count as bonded within 1.22 times the sum of their covalent radii plus 0.1 Å, and hollows of different stacking aren't told apart.", "search": "The learned potential PET-MAD began 18 scans and 40 guesses with the bonds half made, and refined the lowest, which it also tried at 24 other places. Another learned potential climbed from 32 copies of the lowest tops. DFT tried 3 of the lowest paths, and a lower one may exist. Moves between sites and conformers are taken to be faster than the step. One calculator jumped between all these structures, which is the likely cause of any warning on its trajectory's energy.", "known_errors": ["Against 15 barriers of small molecules on Ru, Rh, Ir and NiAl, derived from measurements (three are those of functionals that match molecular beams, one of them RPBE), the mean absolute error was 0.41 eV (46% of the mean size) in rev-vdW-DF2, 0.50 (55%) in r²SCAN+rVV10, 0.35 (39%) in optB88-vdW and 0.16 (18%) in RPBE. On average rev-vdW-DF2 put the 7 from the gas 0.56 eV (77%) too low, the 5 splittings on the surface 0.29 eV (31%) too low and the 3 recombinations 0.28 eV (22%) too high. In rev-vdW-DF2, 29 differences between them of over 0.2 eV (0.87 on average) were 58% off, and 86% had the right sign. So rev-vdW-DF2 missed our pass mark (0.2 eV and 25%, with differences under 50% off and 85% right in sign). RPBE met it. Trends between faces are barely tested. No measured case had a halogen, a precursor or a large ligand, or was on Mo or a silicide.", "A random 162 steps were searched again on PET-MAD alone, about three times as hard and from another seed. In rev-vdW-DF2 its top was over 0.1 eV lower (about 14% of a typical barrier) in 24, and that much higher in 11. Only 10 of the lower ones were converged saddles that lead to the products, and those were at most 0.5 eV lower.", "As a test of the program alone, VASP made r²SCAN+rVV10 single points on the same structures for 1099 steps of smaller fragments without spin. Its barriers differed from our DFT code's by a mean 0.004 eV (0.6% of their mean size), and by at most 0.03."], "outcome": "The top is a saddle that was converged on DFT's forces, with a negative curvature along its mode. DFT relaxations from its two sides gave the structures before and after it. Those could stop at 0.05 eV/Å, so either may be a shelf and no true minimum.", "top_above_the_reactants_eV": {"rev-vdW-DF2": 0.48, "r²SCAN+rVV10": 0.52, "optB88-vdW": 0.55, "RPBE": 0.46, "range": "0.09 eV, 18% of their mean size (0.07 eV without RPBE)"}, "reaction_energy_eV": {"rev-vdW-DF2": 0.06, "r²SCAN+rVV10": 0.06, "optB88-vdW": 0.02, "RPBE": 0.02, "range": "0.04 eV, of values near zero (0.04 eV without RPBE)", "signs": "too near zero to tell"}, "rates": {"about": "By transition-state theory, at kT/h over the highest in free energy of the top and the two sides, with no tunnelling, diffusion or count of equivalent paths. Where two fragments meet, a constant is per site, and is to be multiplied by both coverages. The adsorbate's atoms vibrate harmonically on a rigid slab, with imaginary modes and those under 50 cm⁻¹ raised to that, which understates the entropy of what is loosely bound.", "°C": [200, 300, 400], "forward": {"rev-vdW-DF2_zero_point_change_to_the_top_eV": -0.07, "rev-vdW-DF2_prefactor_over_the_top_at_300_°C_per_s": "1.2e+13", "log10_rate_constant_per_s": {"rev-vdW-DF2": [8.6, 9.4, 10.0], "r²SCAN+rVV10": [8.1, 9.1, 9.7], "optB88-vdW": [7.8, 8.8, 9.5], "RPBE": [8.8, 9.6, 10.2], "range": [1.0, 0.8, 0.7], "range_without_RPBE": [0.8, 0.6, 0.5]}}, "backward": {"rev-vdW-DF2_zero_point_change_to_the_top_eV": -0.05, "rev-vdW-DF2_prefactor_over_the_top_at_300_°C_per_s": "8.7e+12", "log10_rate_constant_per_s": {"rev-vdW-DF2": [9.0, 9.7, 10.2], "r²SCAN+rVV10": [8.6, 9.4, 9.9], "optB88-vdW": [7.8, 8.8, 9.4], "RPBE": [8.7, 9.5, 10.1], "range": [1.2, 0.9, 0.8], "range_without_RPBE": [1.2, 0.9, 0.8]}}}, "in_rev-vdW-DF2": {"apart": {"SiH2N(CH3)2*": "N to 1 Si; Si to 2 Rh and 1 Si; H to 1 Rh", "SiHN(CH3)2*": "N to 1 Si; Si to 2 Rh and 1 Si", "H*": "H to 1 Si"}, "along_the_path": {"before": {"eV_against_the_top_on_the_structures_mesh": -0.09, "parting_Si10–H11_Å": 1.7, "bonded": "N to 1 Si; Si to 3 Rh and 2 Si; H to 1 Rh"}, "top": {"eV_against_the_top_on_the_structures_mesh": 0.0, "parting_Si10–H11_Å": 2.78, "bonded": "N to 1 Si; Si to 3 Rh and 2 Si; H to 1 Rh"}, "after": {"eV_against_the_top_on_the_structures_mesh": -0.01, "parting_Si10–H11_Å": 3.04, "bonded": "N to 1 Si; Si to 3 Rh and 2 Si; H to 1 Rh and 1 Si"}}, "at_the_top": {"bonds_to_the_slab_Å": {"N5–Si(s)": [1.92], "Si10–Rh(s)": [2.4, 2.45, 2.81], "Si10–Si(s)": [2.69, 2.89], "H11–Rh(s)": [1.64]}, "own_bonds_Å": {"C1–N5": 1.49, "N5–C6": 1.49, "N5–Si10": 1.96, "Si10–H12": 1.51}, "bader_charge_e": -0.04, "bader_charges_e": {"C1": 0.27, "N5": -1.49, "C6": 0.27, "Si10": 1.53}, "work_function_eV": {"clean": 4.84, "with_it": 4.24}, "d_band_centre_of_the_bonded_atoms_when_clean_eV": -2.06, "largest_move_of_a_slab_atom_Å": 0.35, "wavenumbers_cm-1": "161i 99 125 159 206 217 228 256 280 331 379 475 484 493 547 850 867 991 1072 1096 1148 1195 1375 1403 1421 1423 1440 1445 1739 2041 2923 2936 2995 3009 3022 3028", "structure_Å": "C1 0.00 0.00 2.77; H2 -0.47 -0.86 2.27; H3 -0.79 0.71 3.06; H4 0.54 -0.35 3.66; N5 0.96 0.67 1.84; C6 1.66 1.74 2.60; H7 2.36 2.26 1.93; H8 2.21 1.28 3.44; H9 0.93 2.46 2.99; Si10 2.19 -0.67 1.10; H11 4.41 1.00 1.19; H12 2.46 -1.26 2.46; Si(s) 0.17 1.18 0.16; Si(s) 1.88 0.06 -1.47; Rh(s) 2.54 -2.20 -0.70; Rh(s) -0.02 -1.17 -0.55; Rh(s) 4.01 0.30 -0.23"}}, "run_times": ["a search for a fragment's poses with the learned potential PET-MAD (108 atoms): 564 s on 16 vCPUs (AMD EPYC).", "a search for a step's saddles with the learned potential PET-MAD (108 atoms): 793 s on 16 vCPUs (AMD EPYC).", "rev-vdW-DF2 search for a saddle and its ends in our DFT code, with the learned potential PET-MAD choosing the steps, 2 runs (108 atoms): 503 to 688 s each on 16 vCPUs (AMD EPYC, Intel Xeon).", "rev-vdW-DF2 relaxation of a slab in our DFT code (96 atoms): 34 s on 16 vCPUs (AMD EPYC).", "rev-vdW-DF2 single point on a slab in our DFT code, with a search for lower electronic states, 3 runs (96 to 108 atoms): 30 to 412 s each on 16 vCPUs (AMD EPYC, Intel Xeon).", "r²SCAN+rVV10 single point on a slab in our DFT code, with a search for lower electronic states, 2 runs (96 to 108 atoms): 138 to 173 s each on 16 vCPUs (AMD EPYC).", "optB88-vdW single point on a slab in our DFT code, with a search for lower electronic states, 2 runs (96 to 108 atoms): 26 to 43 s each on 16 vCPUs (AMD EPYC).", "RPBE single point on a slab in our DFT code, with a search for lower electronic states, 2 runs (96 to 108 atoms): 19 to 38 s each on 16 vCPUs (AMD EPYC, Intel Xeon).", "searches for saddles and their ends with a learned potential, and not DFT (108 atoms): 16 s on one shared H100.", "rev-vdW-DF2 force constants of an adsorbate by finite differences in our DFT code, 2 runs (108 atoms): 829 to 1,055 s each on 16 vCPUs (AMD EPYC)."]}